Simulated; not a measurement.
{"formula": "Ba7In2P2", "space_group": "Cmmm", "property": "relaxed structure and formation energy", "method": {"name": "r²SCAN", "program": "dft", "known_error": "On alloys and other crystals with few anions or none in our tests, it missed measured formation enthalpies by 0.05 eV per atom and volumes by 1.5% on average. Its competing phases and elements may have used any of our builds. Put on one zero, their energies agreed within 0.13 meV per atom in nine of ten, but about one magnetic run in fifty ended in another state."}, "notes": ["A learned potential took the relaxation's first steps, and DFT finished it. No distortion of lower symmetry was looked for, except any that an order of spins or orbitals brings, so the crystal may be unstable against one.", "The hull is built from a list of measured and predicted phases of these elements, in the same method. Most of those were relaxed by a learned potential and then loosely by DFT, which in a few left the potential's cell as it was.", "The states at the Fermi level are averaged over about 0.1 eV.", "A label such as Ba1 counts that element's sites, in the structure's order.", "Our list of phases has no other structure of this formula, so none was compared."], "caution": "Some of these results are doubtful; see the notes after them.", "structure": {"cell": {"a": 9.316, "b": 12.511, "c": 7.983}, "sites": [["Ba", "2a", 0, 0, 0], ["Ba", "4l", 0, 0.5, 0.2421], ["Ba", "8m", 0.25, 0.25, 0.2627], ["In", "4h", 0.1543, 0, 0.5], ["P", "4i", 0, 0.2863, 0]], "relaxed_in": "r²SCAN", "before_relaxation": {"source": "a calculated one from the Alexandria database", "space_group": "Cmmm", "cell": {"a": 9.271, "b": 12.648, "c": 8.07}, "sites": [["Ba", "2a", 0, 0, 0], ["Ba", "4l", 0, 0.5, 0.2436], ["Ba", "8m", 0.25, 0.25, 0.2621], ["In", "4h", 0.1596, 0, 0.5], ["P", "4i", 0, 0.2903, 0]]}}, "values": {"formation_energy_eV_per_atom": -0.739, "energy_above_hull_meV_per_atom": 65, "cohesive_energy_eV_per_atom": 3.09, "band_gap_eV": 0.0, "states_at_fermi_level_per_eV_per_atom": 0.49, "unenhanced_sommerfeld_coefficient_mJ_per_K2_per_mol_of_atoms": 1.15, "density_g_per_cm3": 4.47, "volume_Å3_per_atom": 42.29, "magnetic_order": "ferromagnetic", "kind_of_order_is_decided_in_this_method": false, "net_moment_μB_per_formula_unit": 2.79, "dimensions_of_bonding": 3, "is_polar": false, "nearest_neighbours_Å": {"In–In": 2.87, "Ba–P": 3.17}, "neighbours": {"Ba1": "2 P at 3.58 Å (180° apart) [4 more P at 5.37 Å]", "Ba2": "2 P at 3.30 Å (108° apart)", "Ba3": "2 P at 3.17 Å (97° apart)", "In": "1 In at 2.87 Å", "P": "7 Ba (4 at 3.17, 2 at 3.30 and 1 at 3.58 Å)"}, "shortest_distances_of_other_pairs_Å": {"Ba–In": 3.76, "Ba–Ba": 3.79}, "lowest_mixture_of_other_formulas": [{"formula": "Ba3P2", "space_group": "I-42d", "share_of_atoms": 0.455, "formation_energy_eV_per_atom": -1.243, "structure_is_from": "the Materials Project"}, {"formula": "Ba28In11", "space_group": "Imm2", "share_of_atoms": 0.417, "formation_energy_eV_per_atom": -0.395, "structure_is_by_analogy": true}, {"formula": "BaIn", "space_group": "Cmcm", "share_of_atoms": 0.128, "formation_energy_eV_per_atom": -0.579, "structure_is_from": "the Materials Project"}], "energy_above_that_mixture_meV_per_atom": 65}, "notes_on_the_results": {"notes": ["A rougher run with slight opposed spins ended close enough in energy to parallel spins that those may not be the lowest, so the kind of order isn't decided.", "The strongest bonds, judged by their lengths, form a three-dimensional network only if contacts that aren't among the listed neighbours are counted too, of which the shortest is Ba–In at 3.76 Å.", "The formation energy is relative to bcc Ba, tetragonal In and black P (measured enthalpies usually start from red P or else from white P, which lies higher).", "DFT often gives a metal weak moments that the real one lacks, so this one's may not be real."]}, "run_times": {"relaxation_and_ground_state": ["The learned potential PET-MAD, first guess at the structure, which DFT may not use (11 atoms): 21 s on 4 vCPUs (Intel Xeon).", "r²SCAN single point, 5 runs (11 atoms): from 13 s (72 k-points, light settings) to 45 s (72 k-points, spin-polarised, light settings) on 4 vCPUs (AMD EPYC), summing to 2.1 min.", "r²SCAN single point, 8 runs (spin-polarised, light settings): from 10 s (11 atoms, 96 k-points) to 35 s (22 atoms, 48 k-points) on 16 vCPUs, summing to 2.3 min.", "r²SCAN relaxation, 4 runs (11 atoms): from 14 s (192 k-points, 2 steps) to 33 s (105 k-points, spin-polarised, 7 steps) on 16 vCPUs, summing to 85 s.", "r²SCAN single point with band energies (11 atoms, 192 k-points, bands at 106 k-points, spin-polarised): 40 s on 16 vCPUs (AMD EPYC).", "Together these used 80 vCPU-minutes."]}}